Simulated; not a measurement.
{"formula": "Bi2Sn5S8", "space_group": "P-3m1", "property": "band gap", "method": {"name": "HSE06, without phonons or spin–orbit coupling, but for the values that name the coupling", "program": "dft"}, "notes": ["The change that spin–orbit coupling makes to the gap is from HSE06 made self-consistent with it.", "In our tests on 16 gaps under 4 eV, HSE06 with the coupling was 0.2 eV narrower than measured on average, and it can be 1 eV narrower in an ionic crystal."], "caution": "Some of these results are doubtful; see the notes after them.", "structure": {"cell": {"a": 4.063, "c": 26.067}, "sites": [["Bi", "2c", 0, 0, 0.3942], ["Sn", "1a", 0, 0, 0], ["Sn", "2d", "1/3", "2/3", 0.1293], ["Sn", "2d", "1/3", "2/3", 0.741], ["S", "2c", 0, 0, 0.1935], ["S", "2d", "1/3", "2/3", 0.3223], ["S", "2d", "1/3", "2/3", 0.5524], ["S", "2d", "1/3", "2/3", 0.9355]], "relaxed_in": "r²SCAN+rVV10", "starting_structure": "a calculated one, made by putting other elements into a structure from the Materials Project or the Crystallography Open Database and relaxing it with the learned potential PET-OMat"}, "values": {"band_gap_eV": 0.19, "gap_type": "indirect", "valence_top_at": "M", "conduction_bottom_at": "A", "least_direct_gap_eV": 0.36, "least_direct_gap_at": "A", "band_gap_with_spin_orbit_eV": 0.0}, "ground_state": {"method": "r²SCAN+rVV10", "program": "dft", "energy_above_hull_meV_per_atom": 72, "band_gap_eV": 0.0, "band_gap_with_spin_orbit_eV": 0.0, "magnetic_order": "none"}, "notes_on_the_results": {"notes": ["With the coupling, any gap is under 0.05 eV.", "The remaining notes are on the crystal's structure and ground state.", "The ground state's bands, in r²SCAN+rVV10, touch or overlap only slightly, and that functional can close a real gap.", "Spin–orbit coupling takes the ground state's density of states at the Fermi level from 0.01 to 0.06 per eV per atom."], "on_the_method": {"known_error": "In our tests on 27 semiconductors to which it gave under 1 eV, HSE06 missed the measured gap by 0.2 eV on average."}}, "run_times": {"this_property": ["HSE06 single point with band energies, 6 runs (15 atoms): from 22 s to 37 s (both of those: 25 k-points, bands at 4 k-points) on 16 vCPUs, summing to 3.0 min.", "HSE06+SOC single point with band energies (15 atoms, 25 k-points, bands at 2 k-points): 2.1 min on 32 vCPUs (AMD EPYC).", "Together these used 1.9 vCPU-hours."]}}